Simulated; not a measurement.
{"formula": "Cu2HgSnS4", "space_group": "I-42m", "property": "point defect", "of": {"defect": "Cu on Hg's site"}, "method": {"name": "HSE06 supercell at one k-point, with the atoms held where r²SCAN left them after a search in PBEsol, and corrected for its size", "program": "VASP 6.6.1, with our DFT code for the band gap and the permittivities, our DFT code for the step to the valence-band top, and pydefect 0.10.1 for the correction", "known_error": "This sort of defect wasn't checked systematically, but donors' levels deeper than 0.1 eV were 0.3 eV from measured ones on average, and anion vacancies' 0.5 eV; those tests had no host whose gap r²SCAN closes. Any check of this hybrid's levels against measurement, here or in the notes, used r²SCAN's step from the supercell's highest filled level to the valence-band top. None was repeated with the hybrid's own step, which is used here. That step is calculated in our DFT code, and is taken to be the same in VASP."}, "notes": ["Charges from +1 to −3 were calculated, in a supercell of 48 atoms whose images lie 10.4 Å apart. There, at one mean-value k-point, away from Γ, VASP relaxed twelve defect structures with PBEsol, and then, with r²SCAN, the best at each charge that the defect held. A relaxation stops, often at its first step in the second functional, once it is predicted to gain under 4 meV more in the first or 8 meV in the second, and that gain is counted. One that runs out of steps may have up to 50 meV left. The size correction (after Kumagai and Oba) uses a static permittivity of 18.3 to 18.4 by axis, from our DFT code's perturbation theory with r²SCAN. That functional gives this crystal next to no gap, so the permittivity is a rough one, from a coarse k-mesh that avoids the points of high symmetry.", "Where Cu has a partly filled d or f shell, its levels are less sure, since its structures and spins are r²SCAN's, and a hybrid too can misplace such a shell.", "The remaining notes are on the crystal's structure and ground state.", "r²SCAN puts Cu's and Ag's filled d levels too high, so such a compound's gap is typically 0.6 to 1.1 eV too narrow, and can close."], "caution": "Some of these results are doubtful; see the notes after them.", "structure": {"cell": {"a": 5.587, "c": 10.934}, "sites": [["Cu", "4d", 0, 0.5, 0.25], ["Hg", "2a", 0, 0, 0], ["Sn", "2b", 0, 0, 0.5], ["S", "8i", 0.2399, 0.2399, 0.3588]], "relaxed_in": "r²SCAN", "starting_structure": "a calculated one from the Materials Project"}, "values": {"host_band_gap_eV": 0.69, "stable_charges": [0, -1], "transition_levels": [{"charges": "0/-1", "above_valence_band_eV": null, "below_conduction_band_eV": null}]}, "ground_state": {"method": "r²SCAN", "program": "our DFT code", "energy_above_hull_meV_per_atom": 6, "magnetic_order": "none"}, "notes_on_the_results": {"notes": ["VASP then ran HSE06 on two of the defect's structures and on the perfect cell, with the atoms held. Those are the states that were stable in r²SCAN or might become so, and the hybrid hasn't tested any other charge. The valence-band top is the perfect cell's highest level, moved by HSE06's own step from its k-point to the true top, and the gap of 0.7 eV is HSE06's by our DFT code. Spin–orbit coupling is left out, and may narrow that gap by up to a few tenths of an eV. The step from the perfect cell's highest filled level to the valence-band top is 0.23 eV, by two HSE06 runs in our DFT code on r²SCAN's structures: the perfect supercell at its one k-point, and the crystal's own cell on a k-mesh. Having only one k-point shifts that level, usually downwards through the exact exchange, and counting the step from it cancels that error.", "A carrier is widely spread in the hybrid. In so small a cell its exchange with itself and the size correction then make its level too deep, so that isn't settled. In our tests such acceptors came out 0.15 to 0.35 eV deeper than measured.", "As the Fermi level rises through the gap, the defect's charge goes from 0 to −1. (0/−1) isn't settled, and came out 0.14 eV above the valence-band top and 0.55 eV below the conduction-band bottom. No positive state was found to be stable in the gap.", "Counting from the valence-band top, the study from r²SCAN's energies, in the same gap, has (0/−1) at 0.04 eV.", "At a charge of −1, it has 4 S at 2.34 Å, where Hg had 4 S at 2.57 Å. At a charge of 0, with one unpaired electron and 30% of the atoms' spin on five Cu, it has 4 S at 2.34 Å, where Hg had 4 S at 2.57 Å.", "At a charge of 0 a carrier has a wide orbital, which in so small a cell gains up to 0.13 eV too much by exchange with itself, so it may be bound that much less.", "Places off the site weren't searched at a charge of −1, and so small an ion may lie lower at one. Only the nearest neighbours are listed, so longer bonds may be left out."]}, "run_times": {"this_property": ["Our DFT code, r²SCAN single point (8 atoms, 75 k-points): 6 s on 4 vCPUs (AMD EPYC).", "Our DFT code, HSE06 single point with band energies, 2 runs (8 atoms, 5×5×5 k-mesh): 45 s (bands at 1 k-point) and 64 s (bands at 3 k-points) on 16 vCPUs (AMD EPYC).", "Our DFT code, HSE06 single point (8 atoms, 5×5×5 k-mesh): 38 s on 16 vCPUs (AMD EPYC).", "Our DFT code, r²SCAN single point with band energies (8 atoms, 147 k-points, bands at 4 k-points): 13 s on 4 vCPUs (Intel Xeon).", "Our DFT code, r²SCAN DFPT permittivity and Born charges with their ground state (8 atoms, 75 k-points): 9.5 min on 4 vCPUs (AMD EPYC).", "Our DFT code, r²SCAN DFPT Γ-point phonons with their ground state (8 atoms, 75 k-points): 7.8 min on 16 vCPUs (AMD EPYC).", "pydefect, finite-size charge corrections, 12 runs: 2 to 3 s each on 4 vCPUs (AMD EPYC), summing to 26 s.", "Our DFT code, HSE06 single point of the perfect supercell for the step to the valence-band top (48 atoms, 1 k-point): 12 s on 16 vCPUs (Intel Xeon).", "Our DFT code, HSE06 single point with band edges for the step to the valence-band top (8 atoms, 125 k-points): 13 s on 16 vCPUs (Intel Xeon).", "Its runs, timed or not, include those on the perfect crystal, and the semilocal search for the defect's structures."]}}